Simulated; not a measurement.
{"formula": "Cs2TlPaF8", "space_group": "I-4m2", "property": "electric field gradients and quadrupole couplings", "method": {"name": "r²SCAN", "program": "dft", "known_error": "In our tests on 74 crystals, 83 quadrupole couplings of various elements lay typically 10% from the measured ones, and within 25% four times in five, though small ones can be far off."}, "notes": ["The gradients are for atoms at rest. Vzz is the tensor's principal value of largest size. A coupling is the size of eQVzz/h, for the isotope's tabulated quadrupole moment Q (Stone, IAEA, INDC(NDS)-0833, 2021). A site's number counts its element's sites in the structure's order. The gradients are calculated with harder PAW data than usual, which can change the gradients at elements other than Pa by about a tenth.", "Spin–orbit coupling is left out, which can move the gradients at and beside Tl and Pa. In our tests it moved some heavy elements' by next to nothing, and Bi's in Bi₂Se₃ by over half.", "The remaining notes are on the crystal's structure and ground state.", "Few compounds of Pa have been made, so a missing competing phase is likelier than usual.", "Where empty 5f levels set the gap, that in r²SCAN can be far narrower than a hybrid functional's, and we haven't tested it against measurement.", "With spin–orbit coupling a gap in r²SCAN is usually too narrow, so it needn't be nearer the real one than the gap without."], "values": {"sites": {"Cs1": {"Vzz_1e21_V_per_m2": -2.56, "asymmetry": 0.0, "isotope": "133Cs", "quadrupole_coupling_size_MHz": 0.212, "highest_NQR_line_MHz": 0.045}, "Cs2": {"Vzz_1e21_V_per_m2": 12.3, "asymmetry": 0.0, "isotope": "133Cs", "quadrupole_coupling_size_MHz": 1.02, "highest_NQR_line_MHz": 0.218}, "Tl": {"Vzz_1e21_V_per_m2": -1.94, "asymmetry": 0.0}, "Pa": {"Vzz_1e21_V_per_m2": -0.45, "asymmetry": 0.0, "Vzz_axis": "along c"}, "F": {"Vzz_1e21_V_per_m2": 5.01, "asymmetry": 0.05}}}, "structure": {"cell": {"a": 6.455, "c": 12.258}, "sites": [["Cs", "2a", 0, 0, 0], ["Cs", "2c", 0, 0.5, 0.25], ["Tl", "2b", 0, 0, 0.5], ["Pa", "2d", 0, 0.5, 0.75], ["F", "16j", 0.1954, 0.2989, 0.6455]], "relaxed_in": "r²SCAN", "starting_structure": "a calculated one from the Alexandria database"}, "ground_state": {"method": "r²SCAN", "program": "dft", "energy_above_hull_meV_per_atom": 19, "magnetic_order": "none"}, "run_times": {"this_property": ["r²SCAN single point with electric field gradients (12 atoms, 147 k-points, 800 eV cutoff): 85 s on 4 vCPUs (Intel Xeon)."]}}